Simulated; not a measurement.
{"formula": "V3GeN", "space_group": "Cmcm", "property": "dilute substitutional solute", "of": {"solute": "Si"}, "method": {"name": "r²SCAN supercell, relaxed in a fixed cell and corrected for its strain", "program": "dft", "known_error": "In pure non-magnetic metals, plain r²SCAN missed 22 measured heats of solution by 0.13 eV on average and up to 0.5, 32 changes of volume by 0.6 Å³ and up to 3.8, with transition metals' the worst, and 18 bindings with a vacancy by 0.07 eV and up to 0.2, and all three heats at saturation were 0.3 to 0.7 eV too high; no compound was checked."}, "notes": ["One atom of Si took the place of one of Ge or V or N in a supercell of 80 atoms that repeats every 9.8 Å, and the atoms were relaxed in the fixed cell. Each of four unlike sites was calculated.", "An element's sites are numbered in the order in which the structure lists them."], "values": {"replaces": "Ge", "heat_of_solution_from_its_element_eV": -0.72, "chemical_potential_of_the_replaced_atom_for_that_heat_from_its_element_eV": -0.23, "heat_of_solution_at_saturation_eV": 0.1, "change_of_volume_Å3_per_solute_atom": -2.0}, "structure": {"cell": {"a": 3.031, "b": 10.037, "c": 7.709}, "sites": [["V", "4c", 0, 0.0359, 0.25], ["V", "8f", 0, 0.3734, 0.0459], ["Ge", "4c", 0, 0.7421, 0.25], ["N", "4a", 0, 0, 0]], "relaxed_in": "r²SCAN", "starting_structure": "a calculated one from the Materials Project"}, "ground_state": {"method": "r²SCAN", "program": "dft", "energy_above_hull_meV_per_atom": 15, "magnetic_order": "none"}, "notes_on_the_results": {"notes": ["Its heat of solution on Ge is −0.72 eV, counted from Si (space group Fd-3m), so dissolving it gives off heat. That is for the growth of the host that favours the solute most, with a chemical potential, counted from the element at 0 K, of −0.23 eV for Ge, in equilibrium with solid VN from the Materials Project, solid V₂N from the Materials Project and solid V₁₀Ge₆N (structure by analogy). The heat would be 2.30 eV on V1, 2.52 eV on V2 and 2.71 eV on N, in the growth that favours each. At saturation the heat on Ge is 0.10 eV, with chemical potentials, counted from the elements at 0 K, of −0.82 eV for Si and −0.23 eV for Ge, in equilibrium with solid V₁₀Ge₆N (structure by analogy) and solid V₁₀Si₆N (structure by analogy). That heat depends on how stable solid V₁₀Ge₆N and solid V₁₀Si₆N really are, for which only a predicted structure was used. The higher the heat at saturation, the less dissolves.", "With the Si on Ge, relaxing moves the nearest atoms: 9 V by between 0.20 Å inwards and 0.08 Å outwards; 2 Ge by between 0.09 Å inwards and 0.10 Å outwards. The Si ends 0.10 Å off the site, and as nearest neighbours has 9 V at 2.45 to 2.76 Å, 2 Ge at 2.84 to 3.23 Å and 2 N at 3.22 Å. By the cell's stress and the host's bulk modulus, each atom of Si would shrink the crystal by 2.0 Å³, or 17% of a mean atom's volume. The solute is set against the supercell relaxed without it, which lies 0.11 eV under the undistorted crystal. This state has no moments, and no run started with one on the solute.", "On V1 the Si would change the volume by +0.6 Å³, and has 2 N at 1.91 Å.", "With the Si on V2, a check fails. It changes the moments of atoms over 5.0 Å away by up to 0.4 μB, so the supercell has left the crystal's magnetic state. With the Si on N, a check fails. It changes the moments of atoms over 5.1 Å away by up to 0.6 μB, so the supercell has left the crystal's magnetic state. That bears only on a much dearer site's figure.", "No site between the atoms was calculated. Each cell was relaxed again after the Si had been pushed 0.3 Å off its place, so that no symmetry could hold it. That lowered the cell's energy by 0.13 eV for the lone Si on Ge and 0.15 eV for the lone Si on N, and the results above are for those forms. That relaxation also gained 0.09 eV for the lone Si on V1 and 0.04 eV for the lone Si on V2, but a later run or check failed there, so the results above leave that out. A lower form may still have been missed. Zero-point motion and the entropy of vibrations are left out."]}, "run_times": {"this_property": ["Choice of a supercell: 2 s on 16 vCPUs (AMD EPYC).", "r²SCAN single point (10 atoms, 1,200 k-points): 4 s on one H100 GPU.", "r²SCAN single point, 24 runs: from 57 s (10 atoms, 1,200 k-points) to 49 min (80 atoms, 3×3×3 k-mesh, spin-polarised) on 16 vCPUs (Intel Xeon), summing to 5.0 h.", "r²SCAN relaxation in a fixed cell, 19 runs (80 atoms, 3×3×3 k-mesh): from 52 s (5 steps) to 21 min (spin-polarised, 7 steps) on 16 vCPUs (Intel Xeon), summing to 1.9 h.", "Together these used 111 vCPU-hours and 4 s of an H100.", "Its runs, timed or not, include those on the perfect crystal, but not any shared ones behind its elements' energies and its competing phases."]}}